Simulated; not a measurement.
{"formula": "AgCu3S3", "space_group": "R-3", "property": "band gap", "method": {"name": "HSE06, without phonons or spin–orbit coupling", "program": "dft", "known_error": "In our tests HSE06 closed several narrow gaps, of up to 0.3 eV, and an optical one of 0.75 eV. A zero can also be false where the real crystal has a lower symmetry."}, "notes": ["The calculation keeps the crystal's symmetry, so it could miss a gap that needs orbitals or charges to order, or atoms to pair."], "values": {"band_gap_eV": 0.0}, "structure": {"cell": {"a": 6.521, "c": 19.463}, "sites": [["Ag", "6c", 0, 0, 0.1656], ["Cu", "18f", 0.0011, 0.3351, 0.7084], ["S", "18f", 0.0015, 0.3324, 0.2536]], "relaxed_in": "r²SCAN", "starting_structure": "a calculated one from the Alexandria database"}, "ground_state": {"method": "r²SCAN", "program": "dft", "energy_above_hull_meV_per_atom": 66, "band_gap_eV": 0.0, "magnetic_order": "none"}, "run_times": {"this_property": ["HSE06 single point with band energies (14 atoms, 4×4×4 k-mesh, bands at 7 k-points): 68 s on 16 vCPUs (Intel Xeon).", "HSE06 single point (14 atoms, 4×4×4 k-mesh): 37 s on 16 vCPUs (Intel Xeon).", "Together these used 28 vCPU-minutes."]}}